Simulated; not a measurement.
{"formula": "ZrOSe", "space_group": "P2_13", "property": "Seebeck coefficient against doping and temperature", "of": {"carriers": "holes"}, "method": {"name": "Boltzmann equation at a constant relaxation time, on HSE06's bands with spin–orbit coupling, as our own script fitted them to its levels and r²SCAN's", "program": "The DFT code and BoltzTraP2 26.3.1", "known_error": "In our only tests with gaps over 1 eV in r²SCAN, on three oxides and TiCoSb, whose gaps reach 2.2 eV, it fell short of all 14 measured coefficients, typically by a third."}, "notes": ["BoltzTraP2 interpolated the bands from 97 k-points that symmetry leaves distinct, and misses further points near the edges by about 2 meV.", "Each mass is that of one parabolic band with as many holes and the same conductivity or Seebeck coefficient.", "While one sign of carrier conducts, the coefficient depends on how the relaxation time changes with energy, and not on its length. The second set of values has scattering in proportion to the density of states, which in doped crystals missed measurements by more, nearly always falling short, and sometimes had the wrong sign.", "The highest power factor is sought among the dopings of 10¹⁷ to 10²¹ per cm³ that give the coefficient the carriers' own sign, and leave the Fermi level within 0.5 eV of the gap.", "Doping only moves the Fermi level in the static crystal's bands, which is crude at 10²¹ per cm³. Phonon drag and polarons are left out, and whether the crystal can be so doped or so heated isn't calculated.", "The remaining notes are on the crystal's structure and ground state.", "The gap in r²SCAN is typically 20 to 30% too narrow, by our tests."], "structure": {"cell": {"a": 5.845}, "sites": [["Zr", "4a", 0.0779, 0.0779, 0.0779], ["O", "4a", 0.6504, 0.6504, 0.6504], ["Se", "4a", 0.3413, 0.3413, 0.3413]], "relaxed_in": "r²SCAN", "starting_structure": "a calculated one from the Materials Project"}, "values": {"net_doping_per_cm3": [1e+18, 1e+19, 1e+20, 1e+21], "seebeck_coefficient_microvolt_per_K": {"300 K": [516, 319, 141, 40], "600 K": [609, 412, 221, 80], "900 K": [668, 470, 277, 116]}, "seebeck_coefficient_with_scattering_by_density_of_states_microvolt_per_K": {"300 K": [461, 267, 98, 11], "600 K": [551, 353, 165, 28], "900 K": [603, 405, 212, 50]}, "conductivity_over_relaxation_time_1e18_per_ohm_m_s": {"300 K": [0.033, 0.33, 3.1, 24], "600 K": [0.03, 0.3, 2.9, 23], "900 K": [0.027, 0.26, 2.6, 21]}, "fermi_level_below_the_valence_band_top_eV": {"300 K": [-0.09, -0.03, 0.05, 0.26], "600 K": [-0.24, -0.12, 0.02, 0.24], "900 K": [-0.41, -0.23, -0.04, 0.22]}, "conductivity_mass_in_electron_masses": {"300 K": [0.86, 0.86, 0.9, 1.2], "600 K": [0.95, 0.95, 0.98, 1.2], "900 K": [1.1, 1.1, 1.1, 1.3]}, "seebeck_mass_in_electron_masses": {"300 K": [1.2, 1.2, 1.2, 1.3], "600 K": [1.2, 1.2, 1.2, 1.4], "900 K": [1.3, 1.3, 1.3, 1.4]}, "highest_power_factor_over_relaxation_time_1e10_W_per_m_K2_s": {"300 K": 6.3, "600 K": 16, "900 K": 29}, "doping_at_that_power_factor_per_cm3": {"300 K": 1e+20, "600 K": 3e+20, "900 K": 7e+20}, "seebeck_coefficient_at_that_power_factor_microvolt_per_K": {"300 K": 138, "600 K": 139, "900 K": 140}, "gap_of_these_bands_eV": 2.8}, "ground_state": {"method": "r²SCAN", "program": "dft", "energy_above_hull_meV_per_atom": 34, "magnetic_order": "none"}, "notes_on_the_results": {"notes": ["The bands are r²SCAN's, corrected by a fit to HSE06's own levels at 34 k-points. Near the edges the fit misses a point that is left out of it by about 2 meV, on average.", "The bands have a gap of 2.80 eV, against a gap of 2.24 eV in r²SCAN with spin–orbit coupling.", "Within 0.3 eV of their top, the valence bands have maxima at Γ (one valley, shared by 2 bands).", "The remaining notes are on the crystal's structure and ground state.", "An estimate puts this formula's other structure higher. It rests on a stored DFT result in the DFT code's r²SCAN+rVV10, shifted by a fit to the scale of the DFT code's r²SCAN. Only the shift depends on a structure that a learned potential relaxed."]}, "run_times": {"this_property": ["r²SCAN+SOC single point with band energies, 3 runs (12 atoms, 54 k-points): from 15 s (bands at 34 k-points) to 33 s (bands at 77 k-points) on 16 vCPUs (Intel Xeon), summing to 65 s.", "r²SCAN+SOC single point with band energies, 2 runs (12 atoms, 54 k-points, bands at 4 k-points): 17 to 22 s each on 4 vCPUs (Intel Xeon).", "Gaussian-process model of a hybrid's correction to the bands, 3 runs: 1 to 2 s each on 4 vCPUs (Intel Xeon), summing to 4 s.", "HSE06+SOC single point with band energies, 3 runs (12 atoms, 3×3×3 k-mesh, light settings): from 88 s to 2.6 min (both of those: bands at 9 k-points) on 16 vCPUs, summing to 6.3 min.", "BoltzTraP2, band interpolation and Boltzmann transport (12 atoms, 24 bands, 97 irreducible k-points): 8 s on 4 vCPUs (Intel Xeon).", "BoltzTraP2, band interpolation and search for valleys (12 atoms, 24 bands, 97 irreducible k-points): 2 s on 4 vCPUs (Intel Xeon).", "Together these used 2.0 vCPU-hours."]}}